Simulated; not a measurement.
{"formula": "YIr3P", "space_group": "I4mm", "property": "Mössbauer parameters", "of": {"nucleus": "193Ir"}, "method": {"name": "r²SCAN", "program": "dft", "known_error": "These runs use's own PAW data, which differ from the ground state's."}, "notes": ["Spin–orbit coupling is left out, which can move the gradients at and beside Ir. In our tests it moved some heavy elements' by next to nothing, and Bi's in Bi₂Se₃ by over half."], "values": {"sites": {"Ir1": {"isomer_shift_mm_per_s": 1.23, "quadrupole_splitting_mm_per_s": -1.67, "Vzz_1e21_V_per_m2": -10.9, "asymmetry": 0, "Vzz_axis": "along c (towards a neighbouring P)"}, "Ir2": {"isomer_shift_mm_per_s": -0.13, "quadrupole_splitting_mm_per_s": 1.35, "Vzz_1e21_V_per_m2": 8.46, "asymmetry": 0.47, "Vzz_axis": "along c"}}, "mean_isomer_shift_mm_per_s": 0.32}, "structure": {"cell": {"a": 3.961, "c": 10.559}, "sites": [["Y", "2a", 0, 0, 0], ["Ir", "2a", 0, 0, 0.4148], ["Ir", "4b", 0, 0.5, 0.2415], ["P", "2a", 0, 0, 0.6245]], "relaxed_in": "r²SCAN", "starting_structure": "a calculated one from the Alexandria database"}, "ground_state": {"method": "r²SCAN", "program": "dft", "energy_above_hull_meV_per_atom": 0, "magnetic_order": "none"}, "notes_on_the_results": {"notes": ["The parameters are for atoms at rest. Velocities are for the γ ray of 73 keV. The splitting has the sign of eQVzz, for the ground level's tabulated quadrupole moment Q of +751 mb (Stone, IAEA, INDC(NDS)-0833, 2021). A site's number counts its element's sites in the structure's order.", "By Löwdin's projections in the DFT code, Ir1's d orbitals hold 8.07 electrons, and dxy + dx²−y² − (dxz + dyz)/2 − dz² is +0.33, with z along the axis of Vzz; Ir2's d orbitals hold 8.07 electrons, and dxy + dx²−y² − (dxz + dyz)/2 − dz² is −0.16, with z along the axis of Vzz. These counts move charge from anions to cations, so they compare only between sites with like neighbours, and to about 0.03 electron. A positive imbalance makes Vzz more positive, but uneven p orbitals, which aren't counted, often outweigh it.", "The isomer shift is against Ir metal, from the density at the nucleus by a straight line that is fitted to the measured shifts of 7 sites. So few sites make the known error itself unsure, and five of them are complex ions, which we calculated in salts of our own choice."]}, "run_times": {"this_property": ["r²SCAN single point with electric field gradients (5 atoms, 5,400 k-points): 39 s on 4 vCPUs (Intel Xeon).", "r²SCAN single point with electric field gradients on a coarser k-mesh as a check (5 atoms, 2,304 k-points): 40 s on 4 vCPUs (Intel Xeon).", "r²SCAN single point (5 atoms, 1,125 k-points): 17 s on 4 vCPUs (AMD EPYC).", "Together these used 6.4 vCPU-minutes."]}}